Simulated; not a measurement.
{"formula": "LaPdIn2", "space_group": "Cmcm", "property": "core-level shift in X-ray photoemission", "of": {"line": "In 3d", "reference": "indium, in space group 139"}, "method": {"name": "r²SCAN without spin–orbit coupling, with a core electron lifted to the Fermi level on one atom in a supercell of 48 atoms, and the valence electrons relaxed (ΔSCF). Our own script subtracts the reference crystal's result", "program": "VASP 6.6.1", "known_error": "In our tests on 43 lines of metals it missed the measured shifts by 0.3 eV on average, and Pd's and Pt's in intermetallics were about 0.6 too high."}, "notes": ["A positive shift is a higher binding energy than the reference's. The initial-state part is from the level's depth in the ground state, and the screening part is positive where the hole is screened less well than in the reference. Satellites, vibrations and surfaces are left out.", "The level's depth is from the crystal's own cell, and the screening part from two runs of the supercell with the same settings, with the hole and without. There the hole's atom is a species of its own, and the others may have softer PAW files.", "The reference was calculated at its measured structure."], "caution": "The crystal's structure or ground state is in some doubt; see the notes after the results.", "structure": {"cell": {"a": 4.679, "b": 10.833, "c": 7.528}, "sites": [["La", "4c", 0, 0.0755, 0.25], ["Pd", "4c", 0, 0.7941, 0.25], ["In", "8f", 0, 0.3596, 0.0512]], "relaxed_in": "r²SCAN", "starting_structure": "a measured one from the Crystallography Open Database"}, "values": {"binding_energy_from_the_fermi_level_eV": 443.58, "binding_energy_shift_eV": -0.32, "initial_state_part_eV": -0.27, "screening_part_eV": -0.05, "counted_from": "the Fermi level", "reference_counted_from": "the Fermi level"}, "ground_state": {"method": "r²SCAN", "program": "our DFT code", "energy_above_hull_meV_per_atom": 4, "magnetic_order": "none"}, "notes_on_the_results": {"notes": ["The remaining notes are on the crystal's structure and ground state.", "Learned potentials relaxed some other structures of this formula and put them higher, and DFT didn't calculate them, so one may still be lower."]}, "run_times": {"this_property": ["VASP, r²SCAN ground state with its core levels, 2 runs: 42 s (1 atom, 20×20×20 k-mesh) and 21 min (8 atoms, 540 k-points) on 16 vCPUs (AMD EPYC).", "VASP, r²SCAN ΔSCF core-level binding energy from a ground state and a core-hole run, 2 runs: 4.8 min (27 atoms, 75 k-points) and 33 min (48 atoms, 3×3×3 k-mesh) on 16 vCPUs (AMD EPYC).", "Together these used 16 vCPU-hours.", "Its runs, timed or not, include those on its reference."]}}